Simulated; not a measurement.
{"formula": "LaScO3", "space_group": "Pnma", "property": "relaxed structure and ground state", "method": {"name": "rVV10", "program": "VASP 6.6.1", "in_general": "The crystal is relaxed with density functional theory in VASP, a plane-wave PAW code, using rVV10, a nonlocal van der Waals functional, with spin. DFT starts from a learned potential's guess (PET-MAD or PET-OMat) where that lies near the starting structure, and from the starting structure too where the guess goes far. A few collinear magnetic orders are tried wherever a moment survives, and the relaxation keeps the starting symmetry unless such an order lowers it. All this is at 0 K, for perfectly ordered crystals, without zero-point energy, spin–orbit coupling or a Hubbard U. VASP gives the energies, forces and stresses, and our own optimiser moves the atoms and the cell, with the stress corrected for the finite cutoff."}, "values": {"volume_Å3_per_atom": 13.66, "density_g_per_cm3": 5.64, "formation_energy_eV_per_atom": -3.759, "band_gap_eV": 3.87, "least_direct_gap_eV": 3.87, "magnetic_order": "none"}, "structure": {"cell": {"a": 5.851, "b": 8.161, "c": 5.723}, "sites": [["La", "4c", 0.0451, 0.25, 0.4893], ["Sc", "4a", 0, 0, 0], ["O", "4c", 0.4672, 0.25, 0.5983], ["O", "8d", 0.2034, 0.5521, 0.7032]], "relaxed_in": "rVV10", "starting_structure": "a measured one from the Crystallography Open Database", "before_relaxation": {"space_group": "Pnma", "cell": {"a": 5.791, "b": 8.095, "c": 5.68}, "sites": [["La", "4c", 0.0428, 0.25, 0.49], ["Sc", "4a", 0, 0, 0], ["O", "4c", 0.4723, 0.25, 0.5968], ["O", "8d", 0.2042, 0.5521, 0.7073]]}}, "measured": ["Measured at an unlisted temperature: a = 5.791 Å, b = 8.095 Å and c = 5.680 Å (Liferovich and Mitchell, Journal of Solid State Chemistry 177, 2188, 2004; COD 1532823). The relaxed volume is 2.6% larger. In the measured cell, the relaxed fractional coordinates put every atom within 0.04 Å of its measured place."], "notes_on_the_results": {"notes": ["Relaxed LaScO₃: space group Pnma, 20 atoms in the primitive cell, 13.66 Å³ per atom, 5.64 g/cm³", "Neighbours: La has 8 O at 2.40 to 2.90 Å [2 more O at 3.39 to 3.44 Å]. Sc has 6 O (2 at 2.12 and 4 at 2.13 Å) [ScO₆ octahedron]. O1 has 2 Sc at 2.13 Å (147° apart) and 2 La at 2.40 and 2.55 Å. O2 has 2 Sc at 2.12 and 2.13 Å (149° apart) and 3 La (1 at 2.44, 1 at 2.73 and 1 at 2.90 Å). The shortest La–Sc distance is 3.35 Å.", "Formation energy: −3.759 eV per atom, from double hcp La (space group P6_3/mmc), hcp Sc (space group P6_3/mmc) and O₂ molecules.", "Magnetism: no moments survive from a start with parallel spins.", "Band gap (rVV10): 3.87 eV, direct, at Γ."]}, "run_times": {"this_calculation": ["VASP, rVV10 single point, 2 runs (20 atoms): 1.8 min (24 k-points, spin-polarised, light settings) and 2.9 min (72 k-points) on 32 vCPUs.", "The learned potential PET-OMat, finite-difference Hessian to precondition DFT's relaxation (20 atoms): 13 s on 4 vCPUs (AMD EPYC).", "VASP, rVV10 relaxation (20 atoms, 24 k-points, 4 steps): 5.7 min on 32 vCPUs (AMD EPYC).", "VASP, rVV10 single point with band energies (20 atoms, 36 k-points, bands at 106 k-points): 12 min on 32 vCPUs (AMD EPYC).", "Together these used 12 vCPU-hours."]}}